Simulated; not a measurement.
{"formula": "YAuTe2", "space_group": "Cm", "property": "Mössbauer parameters", "of": {"nucleus": "197Au"}, "method": {"name": "r²SCAN+rVV10", "program": "dft", "known_error": "Those of linear gold(I) were 11 to 38% too small, and those of square-planar gold(III) up to 1.9 mm/s off, most of all where the measured one is near zero."}, "notes": ["Spin–orbit coupling is left out, which can move the gradients at and beside Au and Te. In our tests it moved some heavy elements' by next to nothing, and Bi's in Bi₂Se₃ by over half.", "The remaining notes are on the crystal's structure and ground state.", "Without spin–orbit coupling, a narrow gap in r²SCAN+rVV10 of a compound of Sb, Te, Hg or Tl can be too wide as well as too narrow.", "With spin–orbit coupling a gap in r²SCAN+rVV10 is usually too narrow, so it needn't be nearer the real one than the gap without."], "caution": "The crystal's structure or ground state is in some doubt; see the notes after the results.", "values": {"sites": {"Au": {"isomer_shift_mm_per_s": null, "quadrupole_splitting_mm_per_s": 3.28, "Vzz_1e21_V_per_m2": 30.8, "asymmetry": 0.15, "Vzz_axis": "at 79° to its shortest bond (to Te)"}}}, "structure": {"cell": {"a": 14.331, "b": 8.097, "c": 4.15, "beta": 105.75}, "sites": [["Y", "2a", 0, 0, 0], ["Y", "2a", 0.4165, 0, 0.9648], ["Au", "4b", 0.0662, 0.2734, 0.4915], ["Te", "2a", 0.1758, 0, 0.7424], ["Te", "2a", 0.6353, 0, 0.1261], ["Te", "4b", 0.3732, 0.2702, 0.4264]], "relaxed_in": "r²SCAN+rVV10", "starting_structure": "a calculated one from the Alexandria database"}, "ground_state": {"method": "r²SCAN+rVV10", "program": "dft", "energy_above_hull_meV_per_atom": 58, "magnetic_order": "none"}, "notes_on_the_results": {"notes": ["The parameters are for atoms at rest. Velocities are for the γ ray of 77.3 keV. The splitting has the sign of eQVzz, for the ground level's tabulated quadrupole moment Q of +547 mb (Stone, IAEA, INDC(NDS)-0833, 2021).", "At Au the isomer shift comes out as +1.47 mm/s.", "By Löwdin's projections in the DFT code, Au's d orbitals hold 9.68 electrons, and dxy + dx²−y² − (dxz + dyz)/2 − dz² is +0.01, with z along the axis of Vzz. These counts move charge from anions to cations, so they compare only between sites with like neighbours, and to about 0.03 electron. A positive imbalance makes Vzz more positive, but uneven p orbitals, which aren't counted, often outweigh it.", "The isomer shift is against a source in Pt, from the density at the nucleus by a straight line that is fitted to the measured shifts of 12 sites. It misses those by nearly a fifth of their range, so the shift isn't given as a value.", "The remaining notes are on the crystal's structure and ground state.", "Another structure of this formula, one from Alexandria in space group Cm too but with its atoms arranged differently, lies 15 meV per atom below the crystal."]}, "run_times": {"this_property": ["r²SCAN+rVV10 single point with electric field gradients (8 atoms, 192 k-points): 55 s on 4 vCPUs (Intel Xeon).", "r²SCAN+rVV10 single point (8 atoms, 192 k-points): 54 s on 4 vCPUs (AMD EPYC).", "Together these used 7.3 vCPU-minutes."]}}